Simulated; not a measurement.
{"formula": "Bi12SiO20", "space_group": "I23", "property": "the elastic constants, and the bulk, shear and Young's moduli", "method": {"name": "small strains, starting from the crystal as relaxed in r²SCAN+D3", "program": "our DFT code", "run_in": "r²SCAN+D3", "as_run": ["Our DFT code strained the relaxed crystal, in r²SCAN+D3."], "in_general": "The cell is strained slightly along each independent direction, its atoms are relaxed, and the elastic constants are read from the stresses, in the ground state's own method and magnetic order. The moduli are Hill's means for a dense polycrystal at 0 K. They say how a perfect crystal gives at first, and nothing of when it yields or breaks. Our DFT code, VASP or ABINIT gives the forces and stresses, and our own scripts fit the constants to them. Outside our DFT code they also relax the atoms, and they correct VASP's stress for its cutoff."}, "notes": ["Our DFT code strained the relaxed crystal, in r²SCAN+D3."], "structure": {"cell": {"a": 10.082}, "sites": [["Bi", "24f", 0.0154, 0.1751, 0.3182], ["Si", "2a", 0, 0, 0], ["O", "8c", 0.1973, 0.1973, 0.1973], ["O", "8c", 0.4056, 0.4056, 0.4056], ["O", "24f", 0.0136, 0.3666, 0.7526]], "relaxed_in": "r²SCAN+D3", "starting_structure": "a measured one from the Crystallography Open Database"}, "values": {"bulk_modulus_in_GPa": 68, "shear_modulus_in_GPa": 35, "Young's_modulus_in_GPa": 90}, "notes_on_the_results": {"notes": ["Elastic constants in GPa (atoms relaxed under strains of about 1%): C₁₁ = 139, C₁₂ = 32.6, C₄₄ = 26.4.", "A polycrystal, by Hill's mean: bulk modulus 68.2 GPa, shear modulus 35.1 GPa, Young's modulus 90.0 GPa, Poisson's ratio 0.28."]}, "run_times": {"this_calculation": ["Our DFT code, r²SCAN+D3 relaxation in a fixed cell for the elastic constants, 3 runs (33 atoms, 32 k-points): from 12 s (1 step) to 90 s (9 steps) on 16 vCPUs (AMD EPYC), summing to 3.2 min."]}}